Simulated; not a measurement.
{"formula": "Ba3SrPt3", "space_group": "R-3", "property": "magnetic ground state among collinear orders", "method": {"name": "r²SCAN", "program": "dft", "known_error": "On metals with no moment on V to Ni or in an f shell in our tests, it told rightly whether a magnet has a net moment or is an antiferromagnet in 4 of 7, gave moments to 7 of 18 that have no magnetic order, and made weak magnets' moments several times too large. Its competing phases and elements may have used any of our builds. Put on one zero, their energies agreed within 0.13 meV per atom in nine of ten, but about one magnetic run in fifty ended in another state."}, "notes": ["The values with spin–orbit coupling rest on a further run, with no atom moved and the spins started along c. All the others leave it out."], "caution": "Some of these results are doubtful; see the notes after them.", "structure": {"cell": {"a": 9.497, "c": 18.313}, "sites": [["Ba", "18f", 0.0204, 0.2823, 0.0988], ["Sr", "6c", 0, 0, 0.3274], ["Pt", "18f", 0.0052, 0.3938, 0.939]], "relaxed_in": "r²SCAN", "starting_structure": "a calculated one from the Alexandria database"}, "values": {"magnetic_order": "ferromagnetic", "kind_of_order_is_decided_in_this_method": false, "net_moment_μB_per_formula_unit": 0.38, "magnetisation_T": 0.019, "spin_polarisation_at_fermi_level_percent": -3, "with_spin_orbit": {"net_spin_moment_μB_per_formula_unit": 0.21}, "without_it_on_the_same_k_points": {"net_spin_moment_μB_per_formula_unit": 0.26}, "list_of_orders": [{"order": "parallel spins", "energy_meV_per_magnetic_atom": 0}, {"order": "no moments", "energy_meV_per_magnetic_atom": 5.0}]}, "ground_state": {"method": "r²SCAN", "program": "dft", "energy_above_hull_meV_per_atom": 43}, "notes_on_the_results": {"notes": ["By their coarse meshes of k-points, the list's energies can be several meV off.", "The polarisation is averaged over about 0.1 eV, and is negative since it favours the minority spin.", "The magnetic order is undecided, since no order with opposed spins was tried. The values are for parallel spins. The moment lies between the atoms. DFT often gives a metal weak moments that the real one lacks, so this one's may not be real.", "This is the lowest state found from two collinear starts. The list's distances and energies, per Pt, are from rougher runs with fewer k-points, on the structure relaxed from parallel spins. With the two compared states relaxed and with the full k-points, the best other state lies 2.8 meV per Pt higher. Most of the moment lies outside the spheres of the atoms that count as magnetic, so these energies aren't couplings between those atoms' spins.", "Its states at the Fermi level have no value with spin–orbit coupling, since the ground state and the further runs with it and without it don't all have the same net moment, which may or may not be the coupling's doing."]}}